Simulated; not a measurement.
{"defect": "a vacancy of O", "passivant": "NH", "place": "0.8 Å into the amorphous Al₂O₃ from interface 1, the Ga face, (0001), of GaN under Al₂O₃", "stack": "Al₂O₃ on GaN(0001)", "series": ["the passivants of one O vacancy (at O157, a vacancy of O) in a stack of Al₂O₃ on GaN(0001), by the passivant"], "model": "The clean cell has 285 atoms and is 11.5 × 11.5 Å in the plane. It repeats 13 Å of GaN and 11 Å of amorphous Al₂O₃, with no vacuum. The cell is a periodic stack of 13 Å of GaN(0001), at its own r²SCAN lattice in the plane, and 11 Å of amorphous Al₂O₃, of about 3.2 g/cm³. The channel's two faces have 14 Ga–O, 12 N–Al, 3 N–H and 1 Ga–H bonds. The film has just enough oxygen to close every shell. The learned potentials NEP89 and PET-MAD melted the film and cooled it over about 110 ps, with restraints that kept the faces' chosen bonds, the layers and a small dipole, and hindered its crystallising. It was chosen from several such quenches for a clean gap and a weak field in the channel, in r²SCAN. r²SCAN made and undid 24 defects in it, to let it settle, and relaxed its atoms and its period. A real interface has many local structures, and this is only one model. The disorder of so small a cell leaves a built-in field of about 0.9 V/nm in the film, in HSE06, which shifts its levels with depth. The Al₂O₃ has partly ordered, following the crystal, with its O in five planes, so it is no true glass, though its band edges are taken as the glass's.", "method": "Plane-wave PAW DFT in our DFT code, with waves that fade out about a cutoff of 510 eV and end at 561, the one k-point (¼, ¼, ¼) and 0.01 eV of Gaussian smearing. The meta-GGA r²SCAN and the screened hybrid HSE06 each relaxed all the atoms, at a fixed lattice. The learned potential PET-MAD, which knows no charge, relaxed 50 starts of the bare defect and 86 with the passivant, and proposed their forms. Rough neutral single points, and then the relaxed states' orbitals, suggested which charges could be stable with the Fermi level between about -0.5 and 4.8 eV on HSE06's scale below. No charge past ±4 was tried, nor past ±2 in a cell that differs from the clean one only by an O atom or an added H. This case is an exception, as its search went on to +6. r²SCAN relaxed the likeliest forms, and any that were built by rule, with the charge +2, +1 or 0 when bare and +6, +4, +3, +2, +1, 0 or −2 with the passivant. In each charge that the bare defect or the passivated one held, it also relaxed any new form among the lowest two that another learned potential found from those forms and 32 or more distortions. For the bare and the passivated defect that search had two rounds, whose starts and forms are counted together, repeats included. The second had more and other distortions, and handed up to twice as many forms to r²SCAN. There were also starts with the guest bonded to nearby O atoms, as nitrite, sulfite or selenite, and with any H of its own as a proton beside it. HSE06 relaxed the lowest of them, and further starts. Each charge's lowest state was then solved again with a free spin and a search for lower electronic states. A charge counts only if it stays at the defect, and its periodic images are removed by this study's own solution of Komsa and Pasquarello's model for layered dielectrics. The single points are only of the charges that HSE06 holds. So small a cell can't show a shallow level. A layer's band edges are calculated apart, in the same functional on a k-mesh, and lined up by the potential at its inner atoms. They are the bulk material's, and lack a thin layer's confinement, though a monolayer's are those of the lone sheet. A crystal's have r²SCAN's shift from spin–orbit coupling, which nothing else has, and a glass's lie in the tails of its bands. No energy has vibrations or temperature.", "known_errors": "Against 10 measured activation energies of H₂'s reaction with dangling bonds and of the H's loss, with zero-point terms, HSE06 was 0.35 eV off on average (16% of their size). That missed our marks, but beat predicting no change between like cases. The others' mean misses were: HISS 0.36 eV (17%), r²SCAN 0.39 eV (18%). At the Si and Ge of a channel, its barriers counted from H₂ in the gas were on average 0.33 eV too low (21%), and its energies to free an H atom 0.48 eV too high (18%). Some of the measured barriers count from H₂ dissolved in the oxide, which could move that first error by 0.1 eV (6%) either way. Those are all in Si, SiGe, SiC or SiO₂, and no other material's, passivant's or step's energy was checked. r²SCAN's anharmonic X–H stretches were on average 2.6% from 12 measured ones, some of them on free surfaces. That failed our check, as it did no better between like cases than predicting no change. Against 10 measured levels of dangling bonds at Si and SiC under SiO₂, HSE06 was 0.58 eV off on average (28% of the gap). That failed our check, as it did no better between like cases than predicting no change. On Si its +1/0 levels were on average 0.31 eV too low (28%), and its 0/−1 levels 0.13 eV too high (12%). On SiC those of a C adatom over a second-layer C, which may not be the measured centre, were 2.01 eV too high (62%). On the hollow site, which was tried afterwards, its +1/0 level was 0.43 eV too low (13%), and its 0/−1 level 0.92 eV too high (28%). Against 46 measured levels of main-group defects in bulk crystals, placed in the middle of such stacks' channels, HSE06 gave a value for 43, and was 0.13 eV off on average (7% of the gap). That missed our marks, but beat predicting no change between like cases. Against 24 measured levels of transition metals placed likewise, HSE06 was 0.18 eV off on average (13% of the gap). That passed our check. Against 9 measured levels in insulators, which are less surely assigned, HSE06 gave a value for 7, and was 0.54 eV off on average (8% of the insulator's calculated gap), mostly too low. That missed our marks, but beat predicting no change between like cases. Against 36 measured valence offsets at insulators, HSE06 was 0.73 eV off on average (36% of their size), mostly too low. That missed our marks, but beat predicting no change between like cases. HSE06's isotropic hyperfine couplings were a median of 22% from 9 measured ones. That missed our marks, but beat predicting no change between like cases. This stack's HSE06 barrier for holes from GaN into amorphous Al₂O₃, at its (0001) face, is 0.65 eV (60%) under the median of 5 laboratories' measurements, which span 1.4 eV. This stack's HSE06 barrier for holes from GaN into amorphous Al₂O₃, at its (000-1) face, is 0.56 eV (28%) under one laboratory's measurement. This stack's HSE06 barrier for electrons from GaN into amorphous Al₂O₃, at its (0001) face, is 0.40 eV (18%) under one laboratory's measurement. A 4×4 k-mesh moved r²SCAN's formation energies of seven defects by up to 0.03 eV (about 1%) in a stack on Si that is 12 Å wide, and a Si vacancy's by 0.18 eV (about 5%) in one of 11 Å. The search for forms had one round unless the method says two, and it can miss a lower one, above all in a glass. After one round, a harder search put some charge over 0.1 eV lower in r²SCAN in 18 of 70 random defects, by 0.55 eV on average (19% of those formation energies) and up to 1.3. After two, a third round did so in 8 of 50 others, by 0.47 eV on average (23% of those formation energies) and up to 1.0. A state with fewer than two unpaired electrons had our DFT code's light search for lower electronic states, and its standard one lowered none of 180 such states. In 139 defects, VASP's r²SCAN levels on the same structures differed by 0.02 eV on average (0.8% of the first layer's HSE06 gap). In 73 cases drawn at random, a wider search from another seed found a passivated form over 0.1 eV lower in r²SCAN for 21, by up to 3.44 eV (74% of its binding energy). In 69 cases, VASP's r²SCAN binding energy on the same structures differed by 0.03 eV on average (0.5%).", "notes": ["In HSE06's charge +4 the group has come apart, as H287 has left it.", "In HSE06's charge +3 the group has come apart, as H287 has left it.", "In HSE06's charge +2 the group has come apart, as H287 has left it.", "Bare: No vacancy was annealed. An ionic glass can close up around an ionised one, so charge +2 may reach lower forms, which would raise its levels. In two bulk cells of amorphous IGZO, anneals gained 0.5 to 0.9 eV, though much of that may have been the glass's own ageing.", "Bare: The defect may have further levels in its own layer's wider gap, since a charge whose orbital lies in the bands of GaN can't be kept on it here.", "With the passivant: In HSE06 these atoms have left their sites in the clean stack, by up to 1.9 Å: in charge +4, +3 and +2, O206. The energies and levels of such a charge include that rearrangement.", "With the passivant: The starts as nitrite, in charge +6, lay too high to count or didn't keep that charge at the defect, in HSE06 too.", "With the passivant: The defect may have further levels in its own layer's wider gap, since a charge whose orbital lies in the bands of GaN can't be kept on it here.", "With the passivant: A level within about 1 eV of an edge of amorphous Al₂O₃ may be that of a carrier which the glass traps by itself, beside the defect.", "With the passivant: At a level outside the gap of GaN, one of the two charges would in time give its carrier to those bands. It stays at the defect here, since this thin cell's gap is wider or its own atoms hold it."], "conventions": "Edges, levels and orbitals count from each functional's own valence edge of GaN, where that layer comes nearest to the bare defect. A built-in field makes that edge vary with depth, which moves any energy that changes the charge. A binding energy is what it takes to remove the passivant, and a reaction energy is negative where passivation gives energy off. An energy at an edge or at mid-gap has the Fermi level there in GaN, and each defect in its lowest held charge. Atoms keep their numbers in the clean stack, added ones follow those, and z runs across the layers. Each near atom is at its periodic image nearest the defect, so a bond may cross the cell's edge. An IAO charge is an atom's charge in our DFT code's intrinsic atomic orbitals.", "band_edges_eV": {"HSE06": {"GaN": {"valence": 0.0, "conduction": 3.21}, "amorphous Al₂O₃": {"valence": -0.51, "conduction": 4.93}}, "HISS": {"GaN": {"valence": 0.0, "conduction": 4.06}, "amorphous Al₂O₃": {"valence": -0.75, "conduction": 5.76}}, "TASK": {"GaN": {"valence": 0.0, "conduction": 3.11}, "amorphous Al₂O₃": {"valence": -0.36, "conduction": 5.76}}, "r²SCAN": {"GaN": {"valence": 0.0, "conduction": 2.36}, "amorphous Al₂O₃": {"valence": -0.24, "conduction": 4.14}}, "G₀W₀ from HSE06, in the bulk crystal, on HSE06's scale, with no like correction to the defect's levels": {"known_error": "G₀W₀'s edges aren't shown to be better than the hybrids'. It has no vertex terms or vibrations, its gap of Si is 1.41 eV, or 26% over the 1.12 measured at room temperature, and a start from r²SCAN made seven crystals' gaps 6 to 15% narrower.", "GaN": {"valence": -0.8, "conduction": 3.11}}}, "binding_energy_eV": {"against a free NH radical": {"with both in charge +2": {"HSE06": 1.36, "HISS": 1.26}, "with both in charge +1": {"HSE06": 4.01, "HISS": 4.11, "r²SCAN": 4.28}, "with both in charge 0": {"HSE06": 6.1, "HISS": 6.33, "r²SCAN": 6.26}, "at the valence edge": {"HSE06": 2.01, "HISS": 1.8, "r²SCAN": 3.34}, "at mid-gap": {"HSE06": 5.22, "HISS": 5.44, "r²SCAN": 5.71}, "at the conduction edge": {"HSE06": 6.1, "HISS": 6.33, "r²SCAN": 6.26}}}, "reaction_energy_at_mid-gap_eV": {"exchanging atoms with N₂ molecules and H₂ molecules": {"HSE06": -1.75, "HISS": -2.13, "r²SCAN": -2.25}, "from NH₃, giving off H₂": {"HSE06": -0.64, "HISS": -0.91, "r²SCAN": -1.26}}, "effect on the gap of GaN": {"bare, it has a deep level in the gap; with the passivant, it is neutral across the gap": ["HSE06", "TASK", "r²SCAN"], "bare, it has a deep level in the gap; with the passivant, it has a deep level in the gap": ["HISS"]}, "lowest_held_charges_as_the_Fermi_level_rises_through_that_gap": {"bare": {"HSE06": ["+2", "0"], "HISS": ["+2", "0"], "TASK": ["+2", "0"], "r²SCAN": ["+2", "0"]}, "passivated": {"HSE06": ["0"], "HISS": ["+4", "+3", "0"], "TASK": ["0"], "r²SCAN": ["0"]}}, "charge_transition_levels_eV": {"bare": {"+2/+1, which are never the lowest together in HSE06": {"HSE06": 2.27, "HISS": 2.66, "TASK": 1.9, "r²SCAN": 1.62}, "+2/0": {"HSE06": 2.05, "HISS": 2.47, "TASK": 1.64, "r²SCAN": 1.46}, "+1/0, which are never the lowest together in HSE06": {"HSE06": 1.82, "HISS": 2.29, "TASK": 1.38, "r²SCAN": 1.3}}, "passivated": {"+4/+3": {"HSE06": -0.27, "HISS": 0.03, "TASK": -0.94}, "+3/+2, which are never the lowest together in HSE06": {"HSE06": 0.21, "HISS": 0.51, "TASK": -0.26}, "+3/0": {"HSE06": -0.15, "HISS": 0.13, "TASK": -0.81}, "+2/+1, which are never the lowest together in HSE06": {"HSE06": -0.37, "HISS": -0.19, "TASK": -1.39}, "+1/0, which are never the lowest together in HSE06": {"HSE06": -0.27, "HISS": 0.07, "TASK": -0.8, "r²SCAN": -0.68}}}, "agreement_of_the_functionals": {"spread_of_the_binding_energy_at_mid-gap": "0.49 eV, or 9% of HSE06's binding energy", "all_give_the_reaction_with_the_elements_one_sign": true}, "bare_at_mid-gap_in_HSE06": [{"charge": "+2", "net_spin_moment_mu_B": 0, "atoms": [{"atom": "Al214", "bonds_angstrom": {"O206": 1.761, "O177": 1.767, "O156": 1.781, "O161": 1.812}, "bond_angles_degrees": [89.7, 100.7, 103.4, 114.2, 121.6, 126.7], "iao_charge": 1.32, "iao_charge_in_the_clean_stack": 1.34}, {"atom": "Ga142", "bonds_angstrom": {"N129": 1.866, "N128": 1.869, "N124": 1.869}, "bond_angles_degrees": [115.3, 118.7, 119.7], "iao_charge": 0.95, "iao_charge_in_the_clean_stack": 0.93}, {"atom": "Al200", "bonds_angstrom": {"O278": 1.693, "O162": 1.742, "O161": 1.798, "O232": 1.841}, "bond_angles_degrees": [96.0, 96.1, 107.9, 111.3, 121.5, 126.3], "iao_charge": 1.34, "iao_charge_in_the_clean_stack": 1.29}, {"atom": "O161", "bonds_angstrom": {"Al200": 1.798, "Al214": 1.812, "Ga146": 2.047}, "bond_angles_degrees": [108.8, 118.2, 132.6], "iao_charge": -0.85, "iao_charge_in_the_clean_stack": -0.83}, {"atom": "Al211", "bonds_angstrom": {"O165": 1.712, "O164": 1.752, "O267": 1.776, "O232": 1.863}, "bond_angles_degrees": [94.4, 100.1, 103.4, 103.9, 112.9, 135.5], "iao_charge": 1.31, "iao_charge_in_the_clean_stack": 1.3}, {"atom": "O177", "bonds_angstrom": {"Al214": 1.767, "Al255": 1.867, "Al174": 2.076}, "bond_angles_degrees": [91.6, 131.1, 131.7], "iao_charge": -0.88, "iao_charge_in_the_clean_stack": -0.92}, {"atom": "Al228", "bonds_angstrom": {"O171": 1.747, "O158": 1.82, "O155": 1.898, "O162": 1.909, "O212": 2.102}, "iao_charge": 1.32, "iao_charge_in_the_clean_stack": 1.34}, {"atom": "O278", "bonds_angstrom": {"Al200": 1.693, "Al218": 1.712}, "bond_angles_degrees": [136.8], "iao_charge": -0.92, "iao_charge_in_the_clean_stack": -0.91}], "distances_across_the_defect_angstrom": {"Al214–Al200": 2.94, "Al214–Ga142": 3.56, "Ga142–Al200": 3.98}, "new_bonds_angstrom": {"O155–Al228": 1.9, "O161–Al214": 1.81, "Al174–O177": 2.08, "O181–Al209": 2.25, "O212–Al228": 2.1, "O217–Al276": 1.88}, "broken_bonds_angstrom": {"O161–Al211": 3.23, "O177–Al200": 2.98, "Al228–O278": 2.44}, "largest_move_of_a_host_atom_angstrom": {"within 5 Å": 1.15, "beyond": 0.44}, "included_correction_for_periodic_images_eV": 0.43}], "passivated_in_HSE06": [{"charge": "+4", "net_spin_moment_mu_B": 0, "atoms": [{"atom": "N286", "bonds_angstrom": {"O206": 1.251, "Al214": 2.056, "Al200": 2.1}, "bond_angles_degrees": [110.8, 115.5, 123.9], "iao_charge": -0.12}, {"atom": "H287", "bonds_angstrom": {"O162": 0.976}, "iao_charge": 0.41}, {"atom": "Al174", "bonds_angstrom": {"O217": 1.741, "O169": 1.752, "O207": 1.762, "O177": 1.782}, "bond_angles_degrees": [97.9, 102.4, 103.2, 107.0, 114.6, 129.3], "iao_charge": 1.34, "iao_charge_in_the_clean_stack": 1.34}, {"atom": "O206", "bonds_angstrom": {"N286": 1.251, "Al276": 1.993}, "bond_angles_degrees": [121.0], "iao_charge": -0.27, "iao_charge_in_the_clean_stack": -0.89}, {"atom": "O177", "bonds_angstrom": {"Al174": 1.782, "Al214": 1.811}, "bond_angles_degrees": [111.8], "iao_charge": -0.81, "iao_charge_in_the_clean_stack": -0.92}, {"atom": "Al200", "bonds_angstrom": {"O278": 1.787, "O161": 1.841, "O232": 1.91, "O162": 1.916, "N286": 2.1}, "iao_charge": 1.29, "iao_charge_in_the_clean_stack": 1.29}, {"atom": "Al255", "bonds_angstrom": {"O246": 1.718, "O185": 1.78, "O175": 1.782, "O232": 1.857}, "bond_angles_degrees": [87.0, 102.5, 102.5, 105.0, 108.4, 139.3], "iao_charge": 1.36, "iao_charge_in_the_clean_stack": 1.32}, {"atom": "Al189", "bonds_angstrom": {"O261": 1.782, "O164": 1.841, "O234": 1.843, "O233": 1.869, "O267": 1.961}, "iao_charge": 1.29, "iao_charge_in_the_clean_stack": 1.26}], "new_bonds_angstrom": {"O153–Al214": 1.95, "O155–Al228": 1.99, "O162–H287": 0.98, "Al174–O177": 1.78, "O181–Al209": 1.98, "Al200–N286": 2.1, "O206–N286": 1.25, "O212–Al228": 1.93, "Al214–O238": 1.86, "Al214–N286": 2.06, "O217–Al276": 1.82}, "broken_bonds_angstrom": {"Al174–O206": 3.06, "O177–Al200": 2.76, "O177–Al255": 3.06, "Al189–O246": 2.37, "Al203–O233": 2.87, "O206–Al214": 2.76, "O212–Al230": 2.37, "O237–Al240": 2.68, "O238–Al279": 2.58}, "largest_move_of_a_host_atom_angstrom": {"within 5 Å": 1.94, "beyond": 0.8}, "localised_orbitals": [{"eV": -1.69, "spin": "both", "filling": 1.0, "share_on_the_near_atoms": 0.73, "largest_shares": {"N286": 0.3, "O206": 0.26}}, {"eV": 1.38, "spin": "both", "filling": 0.0, "share_on_the_near_atoms": 0.89, "largest_shares": {"N286": 0.44, "O206": 0.23, "O177": 0.13}}], "included_correction_for_periodic_images_eV": 1.61}, {"charge": "+3", "net_spin_moment_mu_B": 1, "atoms": [{"atom": "N286", "bonds_angstrom": {"O206": 1.332, "Al200": 2.078, "Al214": 2.079, "Ga142": 2.154}, "bond_angles_degrees": [100.5, 104.0, 108.5, 110.8, 112.3, 119.4], "iao_charge": -0.38}, {"atom": "H287", "bonds_angstrom": {"O162": 0.976}, "iao_charge": 0.41}, {"atom": "O206", "bonds_angstrom": {"N286": 1.332, "Al276": 1.938}, "bond_angles_degrees": [125.2], "iao_charge": -0.31, "iao_charge_in_the_clean_stack": -0.89}, {"atom": "Al174", "bonds_angstrom": {"O217": 1.735, "O169": 1.756, "O177": 1.761, "O207": 1.77}, "bond_angles_degrees": [90.9, 96.4, 104.2, 109.0, 124.4, 130.1], "iao_charge": 1.34, "iao_charge_in_the_clean_stack": 1.34}, {"atom": "O177", "bonds_angstrom": {"Al174": 1.761, "Al214": 1.785, "Al283": 2.079}, "bond_angles_degrees": [90.7, 102.9, 118.8], "iao_charge": -0.9, "iao_charge_in_the_clean_stack": -0.92}, {"atom": "Al200", "bonds_angstrom": {"O278": 1.786, "O161": 1.835, "O162": 1.902, "O232": 1.971, "N286": 2.078}, "iao_charge": 1.28, "iao_charge_in_the_clean_stack": 1.29}, {"atom": "Al255", "bonds_angstrom": {"O246": 1.718, "O185": 1.781, "O175": 1.781, "O232": 1.853}, "bond_angles_degrees": [87.4, 102.2, 103.0, 105.4, 108.0, 138.9], "iao_charge": 1.36, "iao_charge_in_the_clean_stack": 1.32}, {"atom": "Al189", "bonds_angstrom": {"O261": 1.779, "O164": 1.839, "O234": 1.847, "O233": 1.872, "O267": 1.965}, "iao_charge": 1.29, "iao_charge_in_the_clean_stack": 1.26}], "new_bonds_angstrom": {"Ga142–N286": 2.15, "O153–Al214": 1.95, "O155–Al228": 1.97, "O162–H287": 0.98, "Al174–O177": 1.76, "O177–Al283": 2.08, "O181–Al209": 2.02, "Al200–N286": 2.08, "O206–N286": 1.33, "O212–Al228": 1.94, "Al214–O238": 2.01, "Al214–N286": 2.08, "O217–Al276": 1.82}, "broken_bonds_angstrom": {"Al174–O206": 3.01, "O177–Al200": 3.27, "O177–Al255": 3.22, "Al189–O246": 2.33, "Al203–O233": 2.81, "O206–Al214": 2.67, "O237–Al240": 2.66}, "largest_move_of_a_host_atom_angstrom": {"within 5 Å": 1.85, "beyond": 0.73}, "hirshfeld_spins": {"O206": 0.43, "N286": 0.36}, "hyperfine_couplings_MHz": [{"atom": "O206", "isotope": "O-17", "isotropic": -43.5, "principal_values": [-202.1, 34.7, 36.9]}, {"atom": "Ga142", "isotope": "Ga-69", "isotropic": 70.5, "principal_values": [43.4, 44.8, 123.2]}, {"atom": "N286", "isotope": "N-14", "isotropic": 11.2, "principal_values": [-10.7, -9.7, 53.9]}, {"atom": "Al200", "isotope": "Al-27", "isotropic": 7.2, "principal_values": [4.6, 5.1, 12.0]}], "localised_orbitals": [{"eV": -1.6, "spin": "up", "filling": 1.0, "share_on_the_near_atoms": 0.57, "largest_shares": {"N286": 0.24, "O206": 0.2}}, {"eV": -1.3, "spin": "down", "filling": 1.0, "share_on_the_near_atoms": 0.67, "largest_shares": {"N286": 0.28, "O206": 0.25}}, {"eV": 1.22, "spin": "down", "filling": 0.0, "share_on_the_near_atoms": 0.87, "largest_shares": {"O206": 0.39, "N286": 0.32, "Ga142": 0.08}}], "included_correction_for_periodic_images_eV": 0.95}, {"charge": "+2", "net_spin_moment_mu_B": 0, "atoms": [{"atom": "N286", "bonds_angstrom": {"O206": 1.475, "Al214": 1.878, "Al200": 1.967, "Ga142": 1.975}, "bond_angles_degrees": [76.2, 110.3, 111.5, 115.1, 119.1, 119.3], "iao_charge": -0.58}, {"atom": "H287", "bonds_angstrom": {"O162": 0.976}, "iao_charge": 0.4}, {"atom": "Al174", "bonds_angstrom": {"O217": 1.734, "O177": 1.776, "O169": 1.791, "O207": 1.792}, "bond_angles_degrees": [86.7, 95.5, 102.0, 115.3, 123.1, 132.2], "iao_charge": 1.33, "iao_charge_in_the_clean_stack": 1.34}, {"atom": "O206", "bonds_angstrom": {"N286": 1.475, "Al276": 1.839, "Al214": 2.093}, "bond_angles_degrees": [60.6, 93.6, 131.6], "iao_charge": -0.57, "iao_charge_in_the_clean_stack": -0.89}, {"atom": "O177", "bonds_angstrom": {"Al214": 1.772, "Al174": 1.776, "Al283": 1.955}, "bond_angles_degrees": [95.6, 111.0, 121.2], "iao_charge": -0.89, "iao_charge_in_the_clean_stack": -0.92}, {"atom": "Al200", "bonds_angstrom": {"O278": 1.797, "O161": 1.848, "O162": 1.904, "N286": 1.967, "O232": 1.999}, "iao_charge": 1.29, "iao_charge_in_the_clean_stack": 1.29}, {"atom": "Al255", "bonds_angstrom": {"O246": 1.71, "O175": 1.779, "O185": 1.781, "O232": 1.846}, "bond_angles_degrees": [87.7, 103.3, 103.6, 105.6, 108.2, 137.3], "iao_charge": 1.35, "iao_charge_in_the_clean_stack": 1.32}, {"atom": "Al189", "bonds_angstrom": {"O261": 1.769, "O234": 1.836, "O164": 1.84, "O233": 1.881, "O267": 1.958}, "iao_charge": 1.29, "iao_charge_in_the_clean_stack": 1.26}], "new_bonds_angstrom": {"Ga142–N286": 1.97, "O153–Al214": 2.01, "O155–Al228": 1.98, "O162–H287": 0.98, "Al174–O177": 1.78, "O177–Al283": 1.95, "O181–Al209": 2.07, "Al200–N286": 1.97, "O206–N286": 1.48, "O212–Al228": 1.96, "Al214–N286": 1.88, "O217–Al276": 1.84}, "broken_bonds_angstrom": {"Al174–O206": 2.46, "O177–Al200": 3.42, "O177–Al255": 3.32, "Al189–O246": 2.36, "Al203–O233": 2.74, "O237–Al240": 2.63}, "largest_move_of_a_host_atom_angstrom": {"within 5 Å": 1.48, "beyond": 0.68}, "included_correction_for_periodic_images_eV": 0.43}, {"charge": "+1", "net_spin_moment_mu_B": 1, "atoms": [{"atom": "N286", "bonds_angstrom": {"H287": 1.021, "Ga142": 1.932, "Al200": 2.005}, "bond_angles_degrees": [104.9, 112.9, 128.1], "iao_charge": -0.57}, {"atom": "H287", "bonds_angstrom": {"N286": 1.021}, "iao_charge": 0.32}], "new_bonds_angstrom": {"Ga142–N286": 1.93, "O155–Al213": 2.07, "Al200–N286": 2.0, "Al214–O238": 1.89, "N286–H287": 1.02}, "largest_move_of_a_host_atom_angstrom": {"within 5 Å": 0.53, "beyond": 0.28}, "hirshfeld_spins": {"N286": 0.69}, "hyperfine_couplings_MHz": [{"atom": "N286", "isotope": "N-14", "isotropic": 26.1, "principal_values": [-13.2, -12.5, 103.9]}, {"atom": "H287", "isotope": "H-1", "isotropic": -53.2, "principal_values": [-100.3, -60.1, 0.7]}, {"atom": "O206", "isotope": "O-17", "isotropic": -22.7, "principal_values": [-40.5, -13.9, -13.7]}, {"atom": "O162", "isotope": "O-17", "isotropic": -8.9, "principal_values": [-32.6, 3.0, 3.0]}], "localised_orbitals": [{"eV": 1.26, "spin": "down", "filling": 0.0, "share_on_the_near_atoms": 0.94, "largest_shares": {"N286": 0.6}}], "included_correction_for_periodic_images_eV": 0.11}, {"charge": "0", "net_spin_moment_mu_B": 0, "atoms": [{"atom": "N286", "bonds_angstrom": {"H287": 1.017, "Al214": 1.863, "Ga142": 1.875, "Al200": 1.979}, "bond_angles_degrees": [88.7, 100.1, 107.8, 108.1, 123.5, 125.0], "iao_charge": -0.95}, {"atom": "H287", "bonds_angstrom": {"N286": 1.017}, "iao_charge": 0.3}], "new_bonds_angstrom": {"Ga142–N286": 1.88, "Al200–N286": 1.98, "Al214–N286": 1.86, "N286–H287": 1.02}, "largest_move_of_a_host_atom_angstrom": {"within 5 Å": 0.07, "beyond": 0.03}, "included_correction_for_periodic_images_eV": 0.0, "near_atoms_angstrom": {"N286": [0.37, -0.27, -0.22], "H287": [-0.37, 0.27, 0.22], "Al214": [0.65, -1.8, 0.81], "Ga142": [0.11, -0.25, -2.07], "Al200": [1.94, 0.55, 0.67], "O206": [-0.97, -1.68, 1.67], "O278": [0.89, 1.59, 1.84], "O177": [1.72, -1.0, 1.94], "O162": [1.98, 2.18, -0.26], "Al276": [-2.54, -1.49, 0.8], "O158": [-0.81, 2.97, -0.05], "O154": [-3.12, 0.0, 0.02], "N129": [0.48, 1.54, -2.69], "N124": [-1.69, -0.82, -2.62], "O161": [3.2, -0.46, -0.31], "Al228": [0.81, 3.06, 0.8], "O156": [1.4, -3.06, -0.22], "N128": [1.41, -1.52, -2.73], "O197": [-2.65, 1.78, 2.09]}}], "hydrogen's_vibrations_in_r²SCAN": {"charge": "0", "stretches_with_only_that_bond's_atoms_moving_per_cm": [{"bond": "N286–H287", "length_angstrom": 1.019, "with_H": {"harmonic": 3451, "anharmonic_fundamental": 3303}, "with_D": {"harmonic": 2521, "anharmonic_fundamental": 2442}}]}, "higher_forms_with_the_passivant": {"charge +1": {"HSE06": [{"eV_higher": 0.07, "net_spin_moment_mu_B": 1, "new_bonds_angstrom": {"Ga142–N286": 1.88, "O155–Al228": 1.91, "Al200–N286": 1.95, "Al214–N286": 1.87, "O278–H287": 0.97}, "broken_bonds_angstrom": {"Al228–O278": 2.42}}], "r²SCAN": [{"eV_higher": 0.19, "net_spin_moment_mu_B": 1, "new_bonds_angstrom": {"Ga142–N286": 1.87, "O155–Al228": 1.91, "Al200–N286": 1.95, "Al214–N286": 1.87, "O278–H287": 0.97}, "broken_bonds_angstrom": {"Al228–O278": 2.42}}, {"eV_higher": 0.47, "net_spin_moment_mu_B": 1, "new_bonds_angstrom": {"Ga142–N286": 1.91, "O155–Al228": 2.05, "O158–H287": 0.97, "Al174–O177": 2.28, "Al178–O217": 2.03, "Al200–N286": 1.94, "O212–Al228": 2.01, "Al214–N286": 1.87}, "broken_bonds_angstrom": {"O177–Al200": 2.84, "O212–Al231": 2.59}}, {"eV_higher": 0.69, "net_spin_moment_mu_B": 1, "new_bonds_angstrom": {"Ga142–N286": 1.87, "O154–H287": 0.98, "O155–Al213": 2.09, "Al178–O217": 2.19, "Al200–N286": 1.96, "Al214–O238": 2.25, "Al214–N286": 1.89}, "broken_bonds_angstrom": {"O154–Al275": 2.44, "Al182–O239": 2.58}}]}, "charge 0": {"r²SCAN": [{"eV_higher": 0.68, "net_spin_moment_mu_B": 0, "new_bonds_angstrom": {"Ga142–N286": 1.9, "Al214–N286": 1.92, "Al276–N286": 1.98, "N286–H287": 1.03}, "broken_bonds_angstrom": {"O234–Al276": 2.68}}, {"eV_higher": 0.91, "net_spin_moment_mu_B": 0, "new_bonds_angstrom": {"Ga142–N286": 1.88, "O155–Al228": 2.1, "O161–Al214": 1.85, "Al200–N286": 1.96, "O212–Al228": 2.08, "Al214–N286": 1.85, "N286–H287": 1.02}, "broken_bonds_angstrom": {"O161–Al200": 2.39, "O206–Al214": 3.08}}]}}, "charges_tried_and_not_held_with_the_passivant": {"r²SCAN": {"+3": "a hole lay in the stack's own filled states, wholly or in part", "−2": "an electron lay in the stack's own empty states, wholly or in part"}}, "run_times": ["r²SCAN relaxation in our DFT code, 17 runs (284 to 285 atoms): 83 to 475 s each on 16 vCPUs (AMD EPYC, Intel Xeon).", "search of the defect's forms with the learned potential PET-MAD, 4 runs (284 to 286 atoms): 372 to 589 s each on 16 vCPUs (AMD EPYC, Intel Xeon).", "r²SCAN single point with a search for lower states in our DFT code, 5 runs (284 to 285 atoms): 141 to 814 s each on 16 vCPUs (AMD EPYC, Intel Xeon).", "r²SCAN rough single points on the proposed forms in our DFT code, 10 runs (284 to 286 atoms): 108 to 300 s each on 16 vCPUs (AMD EPYC, AMD EPYC 9755, Intel Xeon, Intel Xeon 6975P-C, Intel Xeon Platinum 8488C).", "relaxations with a learned potential, and not DFT, 9 runs (284 to 286 atoms): 7 to 15 s each on one shared H100.", "HSE06 relaxation in our DFT code, 3 runs (284 to 285 atoms): 342 to 459 s each on 16 vCPUs (AMD EPYC, Intel Xeon).", "HSE06 single point with a search for lower states in our DFT code (285 atoms): 611 s on 32 vCPUs (AMD EPYC).", "HSE06 relaxation in our DFT code (284 atoms): 894 s on 32 vCPUs (Intel Xeon).", "HSE06 single point with a search for lower states in our DFT code, 3 runs (284 atoms): 35 to 58 s each on one H200.", "r²SCAN relaxation in our DFT code, 29 runs (285 to 286 atoms): 12 to 31 s each on one H100.", "r²SCAN single point with a search for lower states in our DFT code, 2 runs (286 atoms): 15 to 18 s each on one H100.", "HSE06 relaxation in our DFT code, 10 runs (286 atoms): 17 to 67 s each on one H100.", "HSE06 single point with a search for lower states in our DFT code, 5 runs (286 atoms): 40 to 60 s each on one H100.", "HISS single point with a search for lower states in our DFT code, 3 runs (284 atoms): 52 to 85 s each on one H200.", "HISS single point with a search for lower states in our DFT code (285 atoms): 607 s on 32 vCPUs (AMD EPYC).", "TASK single point with a search for lower states in our DFT code, 4 runs (284 to 285 atoms): 130 to 460 s each on 16 vCPUs (AMD EPYC, Intel Xeon).", "HISS single point with a search for lower states in our DFT code, 5 runs (286 atoms): 53 to 142 s each on one H100.", "TASK single point with a search for lower states in our DFT code, 5 runs (286 atoms): 13 to 22 s each on one H100.", "r²SCAN displacements of hydrogen in our DFT code (286 atoms): 258 s on 16 vCPUs (AMD EPYC)."]}